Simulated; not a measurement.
{"formula": "CoSb(PO4)2", "space_group": "P-1", "property": "relaxed structure and formation energy", "method": {"name": "r²SCAN+U (U = 2.3 eV on Co)", "program": "dft", "known_error": "On oxides and halides with a U in our tests, it missed measured formation enthalpies by 0.03 eV per atom and volumes by 1% on average. Its competing phases and elements may have used any of our builds. Put on one zero, their energies agreed within 0.13 meV per atom in nine of ten, but about one magnetic run in fifty ended in another state."}, "notes": ["A learned potential took the relaxation's first steps, and DFT finished it. No distortion of lower symmetry was looked for, except any that an order of spins or orbitals brings, so the crystal may be unstable against one.", "The values with spin–orbit coupling rest on a further run, with no atom moved and the spins started along c. All the others leave it out.", "The hull is built from a list of measured and predicted phases of these elements, in the same method. Most of those were relaxed by a learned potential and then loosely by DFT, which in a few left the potential's cell as it was.", "The energies of the metals with a U, and of O₂, F₂ and Cl₂, each have a shift that is fitted to measured formation enthalpies.", "A label such as Co1 counts that element's sites, in the structure's order.", "The formation energy is relative to Co's fitted energy, rhombohedral Sb, black P (measured enthalpies usually start from red P or else from white P, which lies higher) and O₂'s fitted energy.", "In our tests on oxides, the gap in r²SCAN with a U missed measured ones by 0.5 eV on average, and was about as often too wide as too narrow.", "r²SCAN+U can choose the wrong magnetic order, or give one to a crystal that really has none."], "caution": "Some of these results are doubtful; see the notes after them.", "structure": {"cell": {"a": 4.894, "b": 11.72, "c": 11.515, "alpha": 65.03, "beta": 84.29, "gamma": 84.12}, "sites": [["Co", "2i", 0.0901, 0.4814, 0.3097], ["Co", "2i", 0.1925, 0.0212, 0.7535], ["Sb", "2i", 0.2808, 0.7989, 0.5195], ["Sb", "2i", 0.4359, 0.2742, 0.0186], ["P", "2i", 0.1001, 0.8298, 0.0679], ["P", "2i", 0.1785, 0.3152, 0.5875], ["P", "2i", 0.2668, 0.1047, 0.3195], ["P", "2i", 0.3612, 0.5672, 0.8391], ["O", "2i", 0.0877, 0.9123, 0.1367], ["O", "2i", 0.1451, 0.3845, 0.6729], ["O", "2i", 0.1181, 0.7068, 0.4376], ["O", "2i", 0.1394, 0.9808, 0.3423], ["O", "2i", 0.1923, 0.1951, 0.9508], ["O", "2i", 0.1979, 0.6196, 0.7191], ["O", "2i", 0.2823, 0.8816, 0.9333], ["O", "2i", 0.1339, 0.1607, 0.4109], ["O", "2i", 0.2074, 0.2013, 0.1777], ["O", "2i", 0.2883, 0.7038, 0.1287], ["O", "2i", 0.2357, 0.4372, 0.93], ["O", "2i", 0.3433, 0.1868, 0.6504], ["O", "2i", 0.3265, 0.3863, 0.4559], ["O", "2i", 0.3054, 0.6569, 0.9093], ["O", "2i", 0.3342, 0.4502, 0.1816], ["O", "2i", 0.4243, 0.9205, 0.6691]], "relaxed_in": "r²SCAN+U (U = 2.3 eV on Co)", "before_relaxation": {"source": "a calculated one from the Materials Project", "space_group": "P-1", "cell": {"a": 4.939, "b": 11.919, "c": 11.976, "alpha": 65.35, "beta": 85.46, "gamma": 85.07}, "sites": [["Co", "2i", 0.0731, 0.4839, 0.2988], ["Co", "2i", 0.1018, 0.0243, 0.756], ["Sb", "2i", 0.4169, 0.7822, 0.5166], ["Sb", "2i", 0.4653, 0.2715, 0.021], ["P", "2i", 0.0777, 0.8262, 0.0656], ["P", "2i", 0.1126, 0.3204, 0.5827], ["P", "2i", 0.3506, 0.098, 0.3131], ["P", "2i", 0.3805, 0.5613, 0.8402], ["O", "2i", 0.0916, 0.9047, 0.135], ["O", "2i", 0.1402, 0.3905, 0.6614], ["O", "2i", 0.1873, 0.69, 0.4348], ["O", "2i", 0.2134, 0.975, 0.3455], ["O", "2i", 0.2241, 0.193, 0.9471], ["O", "2i", 0.2294, 0.6093, 0.7202], ["O", "2i", 0.2458, 0.8786, 0.9349], ["O", "2i", 0.248, 0.163, 0.3966], ["O", "2i", 0.2528, 0.1848, 0.1754], ["O", "2i", 0.2561, 0.6993, 0.1226], ["O", "2i", 0.2603, 0.4309, 0.9271], ["O", "2i", 0.2776, 0.1889, 0.6352], ["O", "2i", 0.2784, 0.3779, 0.4535], ["O", "2i", 0.299, 0.65, 0.9067], ["O", "2i", 0.3139, 0.4487, 0.1778], ["O", "2i", 0.3401, 0.9222, 0.6862]]}}, "values": {"formation_energy_eV_per_atom": -2.05, "energy_above_hull_meV_per_atom": 55, "band_gap_eV": 2.24, "gap_is_direct": false, "least_direct_gap_eV": 2.34, "density_g_per_cm3": 4.14, "volume_Å3_per_atom": 12.39, "magnetic_order": "antiferromagnetic", "kind_of_order_is_decided_in_this_method": true, "net_moment_μB_per_formula_unit": 0.0, "formation_energy_with_spin_orbit_eV_per_atom": -2.046, "band_gap_with_spin_orbit_eV": 2.24, "dimensions_of_bonding": 3, "is_polar": false, "nearest_neighbours_Å": {"P–O": 1.48, "Co–O": 1.92, "Sb–O": 1.95}, "neighbours": {"Co1": "5 O (4 at 1.92 to 2.07 and 1 at 2.76 Å) [1 more O at 2.97 Å]", "Co2": "5 O at 1.97 to 2.09 Å [distorted CoO₅ trigonal bipyramid]", "Sb1": "7 O at 1.97 to 2.83 Å [1 more O at 3.18 Å]", "Sb2": "6 O at 1.95 to 2.08 Å [SbO₆ octahedron, angles 70 to 101°]", "P1, P2, P3 and P4": "4 O at 1.48 to 1.61 Å", "O1, O2 and O15": "1 P at 1.48 to 1.51 Å and 1 Co at 1.92 to 2.09 Å (P–O–Co 135 to 140°)", "O3, O5, O8, O11 and O14": "1 P at 1.52 to 1.58 Å and 1 Sb at 1.95 to 2.19 Å (P–O–Sb 127 to 150°)", "O4, O6 and O12": "1 P at 1.53 to 1.55 Å, 1 Co at 1.97 to 2.07 Å (P–O–Co 122 to 127°) and 1 Sb at 2.34 to 2.51 Å", "O7": "1 P at 1.61 Å, 1 Sb at 2.08 Å and 1 Co at 2.08 Å", "O9": "1 P at 1.58 Å and 1 Sb at 1.95 Å (P–O–Sb 134°)", "O10": "1 P at 1.58 Å, 1 Sb at 2.00 Å (P–O–Sb 100°) and 1 Co at 2.76 Å", "O13 and O16": "1 P at 1.52 to 1.53 Å, 1 Co at 1.99 to 2.02 Å (P–O–Co 117 to 122°) and 1 Sb at 2.69 to 2.83 Å"}, "shortest_distances_of_other_pairs_Å": {"Co–P": 3.01, "Co–Sb": 3.61}, "lowest_mixture_of_other_formulas": [{"formula": "Co2P2O7", "space_group": "P2_1/c", "share_of_atoms": 0.458, "formation_energy_eV_per_atom": -2.133, "structure_is_from": "the Materials Project"}, {"formula": "SbO(PO4)", "space_group": "C2/c", "share_of_atoms": 0.292, "formation_energy_eV_per_atom": -2.045, "structure_is_from": "the Materials Project"}, {"formula": "SbPO4", "space_group": "P2_1/m", "share_of_atoms": 0.25, "formation_energy_eV_per_atom": -2.124, "structure_is_from": "the Materials Project"}], "energy_above_that_mixture_meV_per_atom": 55}, "notes_on_the_results": {"notes": ["The crystal's relaxation moved far from the starting structure.", "Through its 5 O, Co1 shares corners with 3 Sb and 5 P. Through its 5 O, Co2 shares corners with 4 Sb and 5 P. Through its 7 O, Sb1 shares an edge with 1 P, and corners with 5 Co and 5 P. Through its 6 O, Sb2 shares an edge with 1 P, and corners with 2 Co and 4 P. Through their 4 O, P1 and P2 each share an edge with 1 Sb, and corners with 3 Co and 1 Sb. Through its 4 O, P3 shares corners with 2 Co and 4 Sb. Through its 4 O, P4 shares corners with 2 Co and 3 Sb.", "No other structure of this formula was found to lie lower.", "Occupations of the d shells' natural orbitals, out of 1 for each spin, with U = 2.3 eV on Co: Co1, majority 1.00 × 3, 0.99 × 2 and minority 1.00, 0.99, 0.12, 0.07, 0.06; Co2, majority 1.00 × 3, 0.99 × 2 and minority 1.00, 0.99, 0.11, 0.07, 0.05.", "The electrons with a U may settle in several states, and this is the lowest that a search found in this cell.", "The band gap is indirect, from the zone-boundary point k = (0.5, 0, 0.5) to the zone-boundary point k = (0, 0, 0.5). The least direct gap lies at the zone-boundary point k = (0, 0, 0.5). Here k is in the reciprocal axes of the conventional cell."]}, "run_times": {"relaxation_and_ground_state": ["The learned potential PET-OMat, first guess at the structure, which DFT may not use (48 atoms): 16 s on 4 vCPUs (Intel Xeon).", "r²SCAN+U single point, 5 runs (48 atoms, spin-polarised): from 59 s (16 k-points) to 2.4 min (12 k-points, light settings) on 4 vCPUs, summing to 7.4 min.", "r²SCAN+U single point, 42 runs: from 9 s (48 atoms, 16 k-points, light settings) to 2.0 min (48 atoms, 72 k-points, spin-polarised) on 16 vCPUs, summing to 25 min.", "r²SCAN+U single point (48 atoms, 72 k-points, spin-polarised): 7 s on one H100 GPU.", "r²SCAN+U search for the lowest filling of the orbitals, 2 runs (48 atoms, 8 k-points, spin-polarised, light settings): 1.9 to 3.4 min each on 16 vCPUs (Intel Xeon).", "r²SCAN+U relaxation (48 atoms, 16 k-points, spin-polarised, 17 steps): 3.7 min on 16 vCPUs (Intel Xeon Platinum 8488C).", "r²SCAN+U single point with band energies, 2 runs (48 atoms, 72 k-points, spin-polarised): 82 s (bands at 29 k-points) and 2.0 min (bands at 82 k-points) on 16 vCPUs (AMD EPYC).", "r²SCAN+U single point with band energies (48 atoms, 12 k-points, bands at 11 k-points, spin-polarised): 58 s on 4 vCPUs (AMD EPYC 9R45).", "r²SCAN+U+SOC single point with band energies (48 atoms, 12 k-points, bands at 11 k-points): 4.4 min on 16 vCPUs (Intel Xeon Platinum 8259CL).", "Together these used 12 vCPU-hours and 7 s of an H100."]}}